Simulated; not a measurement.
{"formula": "Rb2F3", "space_group": "Cmc2_1", "property": "orbital make-up of the electronic states", "method": {"name": "r²SCAN, with Löwdin's projections of the states", "program": "our DFT code", "known_error": "In our tests on 61 crystals, our DFT code and VASP agreed within 0.05 eV on a centre and 1 point on a share nine times in ten, but another choice of orbitals often changes a share by 10 to 60% of itself, and typically moves a centre by 0.1 eV, or by 0.3 for an early metal's d and 0.7 for a metal's p."}, "notes": ["Our DFT code projects the states on free atoms' orbitals, made orthogonal by Löwdin's method, and our own script averages over energy, so counts and shares are approximate.", "A shell's centre is the mean energy of the middle 80% of its filled states, over all its element's atoms, and its marks are the means around their 10% and 90% points. Its count includes its share of the bonds, so a formally empty shell has one too.", "What a shell has below the lowest energy that is counted, as in the 2s bands of N, O and F, is left out, so its count can be short.", "Energies are from the valence-band top, and states are counted down to −12 eV, or −17 for Rb 4p. A shell may have gaps between its marks, so its centre is a mean and needn't be a level. Weight in a distant band can pull a mark far out, and the centre too.", "The shares of the highest filled and the lowest empty state are means over any states that are degenerate with them. Those within 0.3 eV can differ, since a flatter band nearby can outweigh that state.", "The rest of the states lies in shells that aren't named, such as most elements' outer s, or in no orbital, as between the atoms. Most metals' empty p shells aren't projected on, so their neighbours' counts and shares take in part of that weight.", "These states are calculated without spin–orbit coupling, which would split Rb 4p.", "The remaining notes are on the crystal's structure and ground state.", "Where the moments lie on non-metals, the gap in r²SCAN can be far narrower than a hybrid functional's.", "r²SCAN can choose the wrong magnetic order, or give one to a crystal that really has none."], "caution": "The crystal's structure or ground state is in some doubt; see the notes after the results.", "structure": {"cell": {"a": 7.148, "b": 7.796, "c": 7.125}, "sites": [["Rb", "8b", 0.2449, 0.1339, 0], ["F", "4a", 0, 0.0972, 0.3265], ["F", "4a", 0, 0.3404, 0.7913], ["F", "4a", 0, 0.4128, 0.2052]], "relaxed_in": "r²SCAN", "starting_structure": "a calculated one from the Alexandria database"}, "values": {"filled_shells": {"Rb 4p": {"electrons_per_atom": 6.0, "centre_eV": -7.71, "lower_mark_eV": -8.1, "upper_mark_eV": -7.4}, "F 2p": {"electrons_per_atom": 5.6, "centre_eV": -1.43, "lower_mark_eV": -3.2, "upper_mark_eV": -0.2}}, "shares_within_0.3_eV_of_the_valence_band_top_percent": {"F 2p": 97, "the rest": 3}, "shares_within_0.3_eV_of_the_conduction_band_bottom_percent": {"F 2p": 98, "the rest": 2}, "shares_of_the_highest_filled_state_percent": {"F 2p": 97, "the rest": 3}, "shares_of_the_lowest_empty_state_percent": {"F 2p": 96, "the rest": 4}, "other_spins_edge_below_the_valence_band_top_eV": 0.23, "other_spins_edge_above_the_conduction_band_bottom_eV": 5.51, "top_and_bottom_have_opposite_spins": false}, "ground_state": {"method": "r²SCAN", "program": "our DFT code", "energy_above_hull_meV_per_atom": 50, "magnetic_order": "ferromagnetic", "kind_of_order_is_decided_in_this_method": false}, "notes_on_the_results": {"notes": ["The highest energy at which Rb 4p holds most of the states is −7.19 eV, and the next band begins 2.65 eV above that.", "The remaining notes are on the crystal's structure and ground state.", "The magnetic order is undecided, since the lowest states are too close to rank with confidence.", "The gap depends on the order: in r²SCAN and on the same k-points, another state, with opposed spins and no net moment, has a gap that is 0.06 eV wider."]}, "run_times": {"this_property": ["Our DFT code, r²SCAN single point with density of states (10 atoms, 100 k-points, 968-point k-mesh for the density of states, spin-polarised): 93 s on 16 vCPUs (Intel Xeon)."]}}